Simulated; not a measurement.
{"formula": "CaVOS2", "space_group": "C2/m", "property": "lattice thermal conductivity", "of": {"temperature_K": 300}, "method": {"name": "the phonons' Boltzmann equation by relaxation times, with three-phonon and isotope scattering but none by electrons or spins, and wave-like tunnelling between branches, on forces from r²SCAN", "program": "The DFT code and phono3py 4.13, with our own scripts for the force constants", "known_error": "In our tests near 300 K, some in PBEsol, crystals that were too anharmonic for this method or had imaginary modes came out at 0.3 to 4 times the measured value."}, "notes": ["The crystal is taken as perfectly ordered, and any mixing of its elements on one kind of site, as in a solid solution, would usually lower the conductivity, and greatly if their masses differ widely.", "An element's sites are numbered in the order in which the structure lists them.", "The supercells' electrons are smeared by 0.2 eV, which weakens any anomaly that comes from the Fermi surface.", "Wavevectors q are in the reciprocal axes of the conventional cell.", "The remaining notes are on the crystal's structure and ground state.", "Without a U, r²SCAN can turn an insulating sulfide or selenide with moments into a metal, as r²SCAN did GaV₄S₈ in our tests, though most such metals had no gap in HSE06 either.", "r²SCAN can give a metal moments that are too large, or that the real one lacks, and can choose the wrong order."], "caution": "Some of these results are doubtful; see the notes after them.", "structure": {"cell": {"a": 11.329, "b": 3.529, "c": 8.105, "beta": 90.72}, "sites": [["Ca", "4i", 0.2368, 0, 0.3032], ["V", "2a", 0, 0, 0], ["V", "2d", 0, 0.5, 0.5], ["O", "4i", 0.3477, 0, 0.5571], ["S", "4i", 0.0488, 0, 0.7055], ["S", "4i", 0.3617, 0, 0.9603]], "relaxed_in": "r²SCAN", "starting_structure": "a calculated one, made by putting other elements into a structure from the Materials Project or the Crystallography Open Database and relaxing it with the learned potential PET-OMat"}, "values": {"conductivity_W_per_m_K": null}, "ground_state": {"method": "r²SCAN", "program": "dft", "energy_above_hull_meV_per_atom": 79, "magnetic_order": "ferromagnetic"}, "notes_on_the_results": {"notes": ["The conductivity isn't settled, since the fitted force constants give imaginary phonons, among them one of 52i cm⁻¹ at q = (1, 1/3, 0) (in the Brillouin zone of C2/m), with 69% of its kinetic energy on V (68% on V1) and 29% on S (28% on S2). That may be the fit's error or a real instability.", "With the imaginary modes simply left out, phono3py gives 1.1 W/(m K) at 300 K, as a mean over directions, with principal values from 0.95 to 1.2. That is by relaxation times and tunnelling, and without four-phonon scattering. It may be far off, and counts as no value. In our test in DFT, five real crystals with modes of up to 110i cm⁻¹ came out at 0.3 to 1.9 times their measured conductivities.", "The forces are those of the ferromagnetic state that was calculated, at 0 K. Its spins then have less symmetry than the crystal, so the fit averages the force constants over their domains, and misses the harmonic forces by 4.7%. Heat that the spins carry is left out, and so is their scattering of phonons. That scattering would lower the lattice's part, above all where the spins are disordered. In r²SCAN the crystal has no gap, or one of under 0.1 eV. Heat that electrons carry, which is most of a good metal's, is left out, and so is their scattering of phonons. In our test, InAs, InSb and black phosphorus, whose calculated gaps are under 0.1 eV, came within 13% of their measured conductivities. Cu, TiC and θ-TaN came within 15% of the lattice's part in published calculations that have that scattering, but W was 4 times as high. Al was about 2 to 3.5 times as high as published even without it. TiN, HfN, TaC and NbC, which were checked for their high values, were 4 to 9 times as high as published lattice parts.", "A separate calculation of its harmonic spectrum, by frozen waves, found no imaginary mode at its own wavevectors.", "The remaining notes are on the crystal's structure and ground state.", "A distortion to a lower symmetry strains the crystal by up to 0.5% and shifts atoms by up to 0.03 Å, which is averaged out in the structure that is given."]}, "run_times": {"this_property": ["Drawing of randomly displaced supercells: 2 s on 4 vCPUs (AMD EPYC).", "r²SCAN single point, 74 runs (spin-polarised): from 81 s (60 atoms, 18 k-points) to 23 min (100 atoms, 40 k-points) on 16 vCPUs (AMD EPYC), summing to 5.6 h.", "phono3py, harmonic phonons, after a fit of force constants to given forces (10 atoms, 910 q-points): 45 s on 16 vCPUs (AMD EPYC).", "phono3py, phonon Boltzmann transport by relaxation times with three-phonon scattering, after a fit of force constants to given forces (10 atoms, 910 q-points): 3.2 min on 16 vCPUs (AMD EPYC).", "Together these used 90 vCPU-hours."]}}